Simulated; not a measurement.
{"formula": "Sc5Ni2As", "space_group": "I4/mcm", "property": "electric field gradients and quadrupole couplings", "method": {"name": "r²SCAN", "program": "our DFT code", "known_error": "In our tests on 74 crystals, 83 quadrupole couplings of various elements lay typically 10% from the measured ones, and within 25% four times in five, though small ones can be far off."}, "notes": ["The gradients are for atoms at rest. Vzz is the tensor's principal value of largest size. A coupling is the size of eQVzz/h, for the isotope's tabulated quadrupole moment Q (Stone, IAEA, INDC(NDS)-0833, 2021). A site's number counts its element's sites in the structure's order.", "The gradient at Ni is less sure than the known error says. In our repeats of gradients over 0.3 × 10²¹ V/m² that passed our other checks, our DFT code's and VASP's sizes differed by over a quarter at 17 of 48 sites of Ni and 12 of 44 of Ir, against 4% of all others."], "caution": "Some of these results are doubtful; see the notes after them.", "structure": {"cell": {"a": 6.807, "c": 12.827}, "sites": [["Sc", "4c", 0, 0, 0], ["Sc", "16l", 0.1596, 0.6596, 0.1442], ["Ni", "8h", 0.3679, 0.8679, 0], ["As", "4a", 0, 0, 0.25]], "relaxed_in": "r²SCAN", "starting_structure": "a calculated one from the Alexandria database"}, "values": {"sites": {"Sc1": {"Vzz_1e21_V_per_m2": 4.84, "asymmetry": 0.0, "isotope": "45Sc", "quadrupole_coupling_size_MHz": 25.7, "highest_NQR_line_MHz": 5.52}, "Sc2": {"Vzz_1e21_V_per_m2": -1.42, "asymmetry": 0.91, "isotope": "45Sc", "quadrupole_coupling_size_MHz": 7.55, "highest_NQR_line_MHz": 1.47}, "Ni": {"Vzz_1e21_V_per_m2": 5.38, "asymmetry": 0.01, "isotope": "61Ni", "quadrupole_coupling_size_MHz": 21.1, "highest_NQR_line_MHz": 10.5}, "As": {"Vzz_1e21_V_per_m2": 4.57, "asymmetry": 0.0, "Vzz_axis": "along c (towards a neighbouring Sc)", "isotope": "75As", "quadrupole_coupling_size_MHz": 34.4, "highest_NQR_line_MHz": 17.2}}}, "ground_state": {"method": "r²SCAN", "program": "our DFT code", "energy_above_hull_meV_per_atom": 16, "magnetic_order": "none"}, "notes_on_the_results": {"notes": ["By Löwdin's projections, As's p orbital along the axis of Vzz holds 1.37 electrons, and the two across it 1.41 each on average. These counts move charge from anions to cations, so they compare only between sites with like neighbours, and to about 0.03 electron. In our tests an imbalance of under 0.2 electron followed the gradient poorly.", "At Sc1, Sc2 and Ni, a coarser mesh of k-points may change the gradient by up to a quarter, or by 0.04 × 10²¹ V/m² where it is small.", "Where the asymmetry is near 1, Vzz's sign and axis say little."]}, "run_times": {"this_property": ["Our DFT code, r²SCAN single point with electric field gradients (16 atoms, 800 k-points): 45 s on 16 vCPUs (Intel Xeon).", "Our DFT code, r²SCAN single point with electric field gradients (16 atoms, 288 k-points): 66 s on 4 vCPUs (Intel Xeon).", "Our DFT code, r²SCAN single point (16 atoms, 288 k-points): 78 s on 4 vCPUs (Intel Xeon).", "Together these used 22 vCPU-minutes."]}}